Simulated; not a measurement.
{"formula": "PtSnTe", "space_group": "Pca2_1", "property": "point defect", "of": {"defect": "As on Te's site"}, "method": {"name": "r²SCAN supercell at one k-point, searched from several starting structures in PBEsol, corrected for its size, and set against HSE06's band edges", "program": "VASP 6.6.1, with our DFT code for the band edges and the permittivity, and pydefect 0.10.1 for the correction", "known_error": "Twenty-four acceptors' levels were 0.26 eV from measured ones on average, and mostly too deep; formation energies were 0.5 eV off for Schottky and Frenkel pairs, nearly all in halides, and a like calculation of neutral oxygen vacancies was 0.8 eV off; those tests had no host whose gap r²SCAN closes."}, "notes": ["Charges from +1 to −1 were calculated, in a supercell of 48 atoms whose images lie 11.3 Å apart. There, at one mean-value k-point, away from Γ, VASP relaxed eight defect structures with PBEsol, and then, with r²SCAN, the best at each charge that the defect held. A relaxation stops, often at its first step in the second functional, once it is predicted to gain under 4 meV more in the first or 8 meV in the second, and that gain is counted. One that runs out of steps may have up to 50 meV left. The size correction (after Kumagai and Oba) uses a static permittivity of 29 to 30 by axis, from our DFT code's perturbation theory with r²SCAN. That functional gives this crystal a direct gap of only 0.25 eV, so the permittivity is a rough one, from a coarse k-mesh that avoids the points of high symmetry.", "This method can miss carriers that trap themselves on low-spin Co in its oxides, so it may miss one on Pt here, and a shallow level may in truth be deep."], "caution": "Some of these results are doubtful; see the notes after them.", "values": {"host_band_gap_eV": 0.17, "stable_charges": [0, -1], "transition_levels": [{"charges": "0/-1", "above_valence_band_eV": 0.0, "below_conduction_band_eV": 0.16, "kind": "shallow acceptor"}], "formation_energy_with_fermi_level_at_valence_band_top_eV": {"0": 0.75, "-1": 0.76}, "formation_energy_with_fermi_level_in_mid_gap_eV": 0.67, "growth_for_these_energies": {"favours_the_defect": "most", "chemical_potentials_from_elements_at_0_K_eV": {"As": -0.31, "Te": -0.45}, "in_equilibrium_with": ["solid SnTe (structure by analogy)", "solid PtAs₂ from the Materials Project", "solid Pt₂Sn₃ from the Materials Project"]}}, "structure": {"cell": {"a": 6.542, "b": 6.567, "c": 6.528}, "sites": [["Pt", "4a", 0.0043, 0.2452, 0], ["Sn", "4a", 0.1286, 0.1189, 0.37], ["Te", "4a", 0.1247, 0.6287, 0.1229]], "relaxed_in": "r²SCAN", "starting_structure": "a calculated one from the Materials Cloud three-dimensional crystals database, as copied in the data set Massive Atomic Diversity"}, "ground_state": {"method": "r²SCAN", "program": "our DFT code", "energy_above_hull_meV_per_atom": 0, "magnetic_order": "none"}, "notes_on_the_results": {"notes": ["Aligned by the mean electrostatic potential, HSE06's valence-band top lies 0.15 eV below r²SCAN's, and its conduction-band bottom 0.05 eV below r²SCAN's, whose gap is 0.06 eV with the supercell's settings. Spin–orbit coupling is left out, and may narrow that gap by up to a few tenths of an eV. Unless it is said below, a deep level stays put while those edges move, so its depth changes by that edge's shift.", "The level (0/−1) is shallow: no deeper state of its hole was found by a search that began in PBEsol, and a hydrogen-like model with a calculated band mass of 0.26 free-electron masses binds it by under 0.01 eV.", "At a charge of −1, it has 3 Pt at 2.63 to 2.66 Å and 1 Sn at 2.69 Å, where Te had 3 Pt at 2.73 to 2.76 Å and 1 Sn at 2.87 Å.", "With so narrow a gap in r²SCAN the bands are far from parabolic, so the band mass is rough, and so is a shallow level's depth. Only the nearest neighbours are listed, so longer bonds may be left out.", "Another form of this crystal is 4 meV per atom lower, so this one may be unstable to a distortion that this supercell can't hold.", "The remaining notes are on the crystal's structure and ground state.", "Without spin–orbit coupling, a narrow gap in r²SCAN of a compound of Sb, Te, Hg or Tl can be too wide as well as too narrow."]}, "run_times": {"this_property": ["Our DFT code, r²SCAN single point (12 atoms, 36 k-points): 12 s on 4 vCPUs (AMD EPYC).", "Our DFT code, HSE06 single point with band energies, 3 runs (12 atoms, 54 k-points): from 5.0 min (bands at 6 k-points) to 7.9 min (bands at 9 k-points) on 16 vCPUs (Intel Xeon), summing to 20 min.", "Our DFT code, HSE06 single point (12 atoms, 54 k-points): 2.0 min on 16 vCPUs (Intel Xeon).", "Our DFT code, r²SCAN single point with band energies (12 atoms, 5×5×5 k-mesh, bands at 4 k-points): 37 s on 4 vCPUs (Intel Xeon).", "Our DFT code, r²SCAN DFPT permittivity and Born charges with their ground state (12 atoms, 36 k-points): 6.2 min on 16 vCPUs (Intel Xeon).", "Our DFT code, r²SCAN DFPT Γ-point phonons with their ground state (12 atoms, 36 k-points): 28 min on 16 vCPUs (Intel Xeon).", "pydefect, finite-size charge corrections, 7 runs: 2 to 3 s each on 4 vCPUs (Intel Xeon), summing to 16 s.", "Its runs, timed or not, include those on the perfect crystal, and any on an element, but not those behind its hull of competing phases."]}}